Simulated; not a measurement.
{"series": "Ions by the loss of chd from Rh(chd)X, in the gas", "what_changes": "the ligand X", "about": "These values are gathered from the members' own records, and the series may have further members that aren't given here. A pair of members is compared in the methods that have both. The methods disagree on it if two put it in opposite orders, each by more than any stated margin, and it's otherwise too close to tell if one is within that margin. Signs are counted likewise. A percentage is null where the mean size is within the margin. Agreement between methods doesn't show that they're right.", "quantities": [{"quantity": "the threshold at 0 K of dissociative ionisation, in eV", "methods_and_checks": ["A threshold is the least energy that an electron has to bring for the parts at rest, with no barrier or resonance calculated, and a negative one means that the step gives out energy. Single points in PySCF, in a triple-zeta basis with diffuse functions (quadruple zeta for CCSD(T)), on ωB97X-D3(BJ) structures, with a shared spin–orbit shift and, unless the value is vertical, zero-point energy. A member may never have been made. Each ion has the lowest form that any start reached. Other isomers weren't searched for, and may lie lower. The check that follows covers only the members that are marked as within it. On 16 measured thresholds of dissociative ionisation (of halomethanes, three hydrides and three carbonyls), ωB97M-V is off by a mean of 0.25 eV (2.1%), which passes the limit of 3% that was set beforehand, as do its trends."], "members": [{"member": "e⁻ + RhCp(chd) → RhCp⁺ + chd + 2 e⁻ (X = Cp)", "ωB97M-V": 9.68, "PBE0-D3(BJ)": 9.88, "r²SCAN-D4": 10.07, "B2GP-PLYP-D3(BJ)": 10.31}, {"member": "e⁻ + RhH(chd) → RhH⁺ + chd + 2 e⁻ (X = H)", "note": "ωB97M-V is 0.51 eV from CCSD(T) for this value, so the main value is unsure. CCSD(T) is unsure, since its triples move it by 0.72 eV for this value.", "ωB97M-V": 10.22, "PBE0-D3(BJ)": 10.6, "r²SCAN-D4": 11.04, "B2GP-PLYP-D3(BJ)": 10.95, "CCSD(T)": 10.73}, {"member": "e⁻ + Rh(NH2)(chd) → Rh(NH2)⁺ + chd + 2 e⁻ (X = NH2, amido)", "note": "ωB97M-V is 0.67 eV from CCSD(T) for this value, so the main value is unsure. CCSD(T) is unsure, since its triples move it by 0.86 eV for this value.", "ωB97M-V": 10.18, "PBE0-D3(BJ)": 10.37, "r²SCAN-D4": 10.69, "B2GP-PLYP-D3(BJ)": 10.95, "CCSD(T)": 10.85}, {"member": "e⁻ + Rh(acac)(chd) → Rh(acac)⁺ + chd + 2 e⁻ (X = acac, acetylacetonato)", "ωB97M-V": 9.93, "PBE0-D3(BJ)": 10.02, "r²SCAN-D4": 10.2, "B2GP-PLYP-D3(BJ)": 10.57}], "agreement": {"margin": 0.05, "all methods": {"on_each_member's_sign": {"agree": 4, "disagree": 0}, "on_each_pair's_order": {"agree": 5, "disagree": 1}}, "PBE0-D3(BJ) against ωB97M-V": {"on_each_member's_sign": {"agree": 4, "disagree": 0}, "on_each_pair's_order": {"agree": 5, "disagree": 0, "too_close_to_tell": 1}, "mean_difference": 0.215, "mean_absolute_difference_as_percent_of_the_mean_size": 2.1, "mean_absolute_difference_in_changes_between_members_as_percent_of_their_mean_size": 47.1}, "r²SCAN-D4 against ωB97M-V": {"on_each_member's_sign": {"agree": 4, "disagree": 0}, "on_each_pair's_order": {"agree": 5, "disagree": 0, "too_close_to_tell": 1}, "mean_difference": 0.497, "mean_absolute_difference_as_percent_of_the_mean_size": 5.0, "mean_absolute_difference_in_changes_between_members_as_percent_of_their_mean_size": 94.7}, "B2GP-PLYP-D3(BJ) against ωB97M-V": {"on_each_member's_sign": {"agree": 4, "disagree": 0}, "on_each_pair's_order": {"agree": 5, "disagree": 0, "too_close_to_tell": 1}, "mean_difference": 0.692, "mean_absolute_difference_as_percent_of_the_mean_size": 6.9, "mean_absolute_difference_in_changes_between_members_as_percent_of_their_mean_size": 27.3}, "CCSD(T) against ωB97M-V": {"on_each_member's_sign": {"agree": 2, "disagree": 0}, "on_each_pair's_order": {"agree": 0, "disagree": 0, "too_close_to_tell": 1}, "mean_difference": 0.59, "mean_absolute_difference_as_percent_of_the_mean_size": 5.8, "mean_absolute_difference_in_changes_between_members_as_percent_of_their_mean_size": null}}}, {"quantity": "the threshold at 0 K of dissociative attachment, with the electron on what remains, in eV", "methods_and_checks": ["A threshold is the least energy that an electron has to bring for the parts at rest, with no barrier or resonance calculated, and a negative one means that the step gives out energy. Single points in PySCF, in a triple-zeta basis with diffuse functions (quadruple zeta for CCSD(T)), on ωB97X-D3(BJ) structures, with a shared spin–orbit shift and, unless the value is vertical, zero-point energy. A member may never have been made. Each ion has the lowest form that any start reached. Other isomers weren't searched for, and may lie lower. Thresholds of attachment aren't checked against measurements."], "members": [{"member": "e⁻ + RhCp(chd) → RhCp⁻ + chd (X = Cp)", "ωB97M-V": 2.61, "PBE0-D3(BJ)": 2.71, "r²SCAN-D4": 2.81, "B2GP-PLYP-D3(BJ)": 3.26}, {"member": "e⁻ + RhH(chd) → RhH⁻ + chd (X = H)", "note": "In the reference determinant of CCSD(T), RhH⁻ is a mixture of spins (⟨S²⟩ is 1.13, against 0.75 for a pure doublet), which makes CCSD(T) and B2GP-PLYP-D3(BJ) less sure.", "ωB97M-V": 1.18, "PBE0-D3(BJ)": 1.27, "r²SCAN-D4": 1.43, "B2GP-PLYP-D3(BJ)": 1.86, "CCSD(T)": 1.4}, {"member": "e⁻ + Rh(NH2)(chd) → Rh(NH2)⁻ + chd (X = NH2, amido)", "note": "ωB97M-V is 0.43 eV from CCSD(T) for this value, so the main value is unsure. In ωB97M-V, Rh(NH2)⁻ is a mixture of spins (⟨S²⟩ is 0.96, against 0.75 for a pure doublet), and no energy is corrected for that.", "ωB97M-V": 1.98, "PBE0-D3(BJ)": 2.22, "r²SCAN-D4": 2.4, "B2GP-PLYP-D3(BJ)": 2.76, "CCSD(T)": 2.42}, {"member": "e⁻ + Rh(acac)(chd) → Rh(acac)⁻ + chd (X = acac, acetylacetonato)", "note": "The methods disagree on the spin of Rh(acac)⁻: the quartet is lower in B2GP-PLYP-D3(BJ), by up to 0.12 eV. The relaxed Rh(acac)⁻ is taken as the doublet in every method. In ωB97M-V, Rh(acac)⁻ is a mixture of spins (⟨S²⟩ is 1.20, against 0.75 for a pure doublet), and no energy is corrected for that.", "ωB97M-V": 2.41, "PBE0-D3(BJ)": 2.56, "r²SCAN-D4": 2.73, "B2GP-PLYP-D3(BJ)": 3.17}], "agreement": {"margin": 0.05, "all methods": {"on_each_member's_sign": {"agree": 4, "disagree": 0}, "on_each_pair's_order": {"agree": 6, "disagree": 0}}, "PBE0-D3(BJ) against ωB97M-V": {"on_each_member's_sign": {"agree": 4, "disagree": 0}, "on_each_pair's_order": {"agree": 6, "disagree": 0}, "mean_difference": 0.145, "mean_absolute_difference_as_percent_of_the_mean_size": 7.1, "mean_absolute_difference_in_changes_between_members_as_percent_of_their_mean_size": 10.6}, "r²SCAN-D4 against ωB97M-V": {"on_each_member's_sign": {"agree": 4, "disagree": 0}, "on_each_pair's_order": {"agree": 6, "disagree": 0}, "mean_difference": 0.297, "mean_absolute_difference_as_percent_of_the_mean_size": 14.5, "mean_absolute_difference_in_changes_between_members_as_percent_of_their_mean_size": 15.5}, "B2GP-PLYP-D3(BJ) against ωB97M-V": {"on_each_member's_sign": {"agree": 4, "disagree": 0}, "on_each_pair's_order": {"agree": 6, "disagree": 0}, "mean_difference": 0.717, "mean_absolute_difference_as_percent_of_the_mean_size": 35.1, "mean_absolute_difference_in_changes_between_members_as_percent_of_their_mean_size": 10.0}, "CCSD(T) against ωB97M-V": {"on_each_member's_sign": {"agree": 2, "disagree": 0}, "on_each_pair's_order": {"agree": 1, "disagree": 0}, "mean_difference": 0.33, "mean_absolute_difference_as_percent_of_the_mean_size": 20.9, "mean_absolute_difference_in_changes_between_members_as_percent_of_their_mean_size": 27.5}}}]}